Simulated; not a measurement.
{"formula": "Ag5Mn2F12", "space_group": "C2/m", "property": "band gap and magnetic moments under pressure", "method": {"name": "r²SCAN+U (U = 1.7 eV on Mn), from cells of slightly less and more volume with the shape and atoms relaxed, at 0 K", "program": "dft", "known_error": "In our tests of r²SCAN on nine mostly stiff crystals without moments, the gap's dE/d ln V was on average 1.0 eV from the measured one and its dE/dP 7 meV per GPa, though a soft crystal's error per GPa can be many times that, and those tests say nothing of a magnet's slopes."}, "notes": ["The remaining notes are on the crystal's structure and ground state.", "r²SCAN+U can choose the wrong magnetic order, or give one to a crystal that really has none."], "caution": "Some of these results are doubtful; see the notes after them.", "structure": {"cell": {"a": 12.522, "b": 6.222, "c": 7.481, "beta": 109.2}, "sites": [["Ag", "2a", 0, 0, 0], ["Ag", "4i", 0.2925, 0, 0.0989], ["Ag", "4i", 0.304, 0, 0.6961], ["Mn", "4h", 0, 0.2495, 0.5], ["F", "4i", 0.009, 0, 0.6738], ["F", "4i", 0.4935, 0, 0.322], ["F", "8j", 0.1342, 0.2315, 0.0634], ["F", "8j", 0.1531, 0.2584, 0.5679]], "relaxed_in": "r²SCAN+U (U = 1.7 eV on Mn)", "starting_structure": "a calculated one from the Alexandria database"}, "values": {"gap_slope_with_pressure_meV_per_GPa": -17.2, "gap_slope_with_log_volume_eV": 0.89, "least_direct_gap_slope_with_log_volume_eV": 1.87, "log_moment_slope_with_log_volume": -0.04, "hydrostatic_bulk_modulus_GPa": 51.6}, "ground_state": {"method": "r²SCAN+U", "program": "dft", "energy_above_hull_meV_per_atom": 50, "band_gap_eV": 0.41, "magnetic_order": "ferrimagnetic", "kind_of_order_is_decided_in_this_method": false}, "notes_on_the_results": {"notes": ["With 2% less and more volume (steps of 0.02 in ln V), and the shape and atoms relaxed, in the same magnetic order, the pressure changes by +1.10 and −0.96 GPa, which is a bulk modulus of 51.6 GPa. Each 1% of volume changes a by 0.07%, b by 0.12% and c by 0.74%, and the angles too.", "The r²SCAN+U gap changes by −17 meV when squeezed and by +18 meV when stretched, so dE/d ln V is 0.89 eV and dE/dP is −17.2 meV per GPa.", "The least direct gap changes by −39 meV when squeezed and by +35 meV when stretched, so its dE/d ln V is 1.87 eV and its dE/dP is −36.2 meV per GPa.", "The integral of the spin density's size, which is 0.50 μB per atom, changes by +0.08% when squeezed and by −0.07% when stretched, so d ln m/d ln V is −0.04. The net moment doesn't change.", "Its elastic constants didn't settle whether the structure is mechanically stable, and these results are for it with its symmetry kept.", "A slope of under 1 eV in the volume is within the method's error, so even its sign is unsure.", "The remaining notes are on the crystal's structure and ground state.", "The magnetic order is undecided, since the lowest states are too close to rank with confidence.", "The gap depends on the order: in r²SCAN+U and on the same k-points, another state, with opposed spins and no net moment, has a gap that is 0.05 eV wider.", "The crystal has moments on Ag, which has no U, and in our tests on such compounds the gap in r²SCAN+U was typically a third of HSE06's."]}, "run_times": {"this_property": ["r²SCAN+U relaxation in a fixed cell, 9 runs (19 atoms, 144 k-points, spin-polarised): from 35 s to 82 s (both of those: 6 steps) on 16 vCPUs, summing to 7.0 min.", "r²SCAN+U single point with band energies, 3 runs (19 atoms, 144 k-points, bands at 54 k-points, spin-polarised): 15 to 31 s each on 16 vCPUs, summing to 76 s.", "Together these used 2.2 vCPU-hours."]}}